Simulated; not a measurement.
{"formula": "PbCl2", "space_group": "Pnma", "property": "surface energy and band edges", "of": {"face": "(1 0 0)", "termination": "Cl, with Cl at 0.92 Å and Pb at 1.64 Å beneath it as cut"}, "method": {"name": "r²SCAN+rVV10 on a slab, with HSE06 for the band edges that are marked so", "program": "dft", "known_error": "In our tests on ten faces, ionisation energies were on average 0.4 eV off in HSE06 and 0.8 in r²SCAN, and up to 1.1 and 1.7 too low (MgO), and seven faces' affinities 0.3 and 0.4 eV off on average, and up to 0.9 and 1.2; the surface energy is untested."}, "notes": ["The band edges are the crystal's own, and leave out the face's states in the gap.", "The cut breaks 14.7 Pb–Cl (3.05 to 3.06 Å) bonds per nm², for the two new faces together.", "The slab is bare and stoichiometric. A learned potential (PET-OMat) chose its cut and starting positions, from which r²SCAN+rVV10 relaxed it, with its middle held. A reconstruction may have been missed.", "The remaining notes are on the crystal's structure and ground state.", "Without spin–orbit coupling, the gap in r²SCAN+rVV10 of a halide of Tl or Pb is typically about 10% too narrow.", "With spin–orbit coupling a gap in r²SCAN+rVV10 is usually too narrow, so it needn't be nearer the real one than the gap without."], "values": {"surface_energy_J_per_m2": 0.43, "ionisation_energy_eV": 7.74, "electron_affinity_eV": 3.48, "ionisation_energy_hse06_eV": 8.11, "electron_affinity_hse06_eV": 3.3, "gap_at_face_eV": 3.89, "filled_surface_states_above_valence_top_eV": 0.11, "empty_surface_states_below_conduction_bottom_eV": 0.25, "tensile_surface_stress_averaged_over_directions_N_per_m": 0.7, "outer_atoms_move_out_from_slab_middle_A": {"Cl": -0.29}}, "structure": {"cell": {"a": 7.564, "b": 4.52, "c": 9.05}, "sites": [["Pb", "4c", 0.2382, 0.25, 0.0966], ["Cl", "4c", 0.0207, 0.25, 0.8382], ["Cl", "4c", 0.1422, 0.25, 0.4247]], "relaxed_in": "r²SCAN+rVV10", "starting_structure": "a measured one from the Crystallography Open Database", "slab": {"atoms": 36, "thickness_A": 22.7, "surface_cell": {"a": 4.52, "b": 9.05, "gamma": 90.0}}}, "ground_state": {"method": "r²SCAN+rVV10", "program": "dft", "energy_above_hull_meV_per_atom": 0, "magnetic_order": "none"}, "notes_on_the_results": {"notes": ["The values leave out spin–orbit coupling, which takes the crystal's gap from 4.25 to 3.55 eV, and can move both band edges.", "Another cut of this face gives 0.41 J/m²."]}, "run_times": {"this_property": ["The learned potential PET-OMat, first guess at the structure, which DFT may not use (12 atoms): 10 s on 4 vCPUs (Intel Xeon).", "The learned potential PET-OMat, screening and relaxations of candidate slabs, 3 runs (at most 128 atoms): from 39 s (1 face) to 4.3 min (13 faces) on 16 vCPUs (AMD EPYC), summing to 5.9 min.", "r²SCAN+rVV10 relaxation in a fixed cell, 8 runs (cell with vacuum): from 14 s (24 atoms, 8 k-points, 6 steps) to 37 s (36 atoms, 8 k-points, 6 steps) on 16 vCPUs (Intel Xeon), summing to 2.6 min.", "r²SCAN+rVV10 single point, 9 runs: from 7 s (12 atoms, 45 k-points) to 29 s (24 atoms, 15 k-points, cell with vacuum) on 4 vCPUs (Intel Xeon), summing to 2.6 min.", "r²SCAN+rVV10 single point, 6 runs (cell with vacuum): from 10 s to 12 s (both of those: 36 atoms, 15 k-points) on 16 vCPUs, summing to 64 s.", "r²SCAN+rVV10 single point with band energies, 4 runs (36 atoms, cell with vacuum): from 19 s (15 k-points, bands at 18 k-points) to 50 s (15 k-points, bands at 22 k-points) on 16 vCPUs (Intel Xeon), summing to 2.5 min.", "r²SCAN+rVV10 single point with band energies, 2 runs (12 atoms, bands at 1 k-point): 5 s (16 k-points) and 5 s (45 k-points) on 4 vCPUs (Intel Xeon).", "HSE06 single point with band energies (12 atoms, 16 k-points, bands at 6 k-points): 14 s on 16 vCPUs (Intel Xeon).", "HSE06 single point, 4 runs (24 atoms, 6 k-points, cell with vacuum): 26 to 54 s each on 16 vCPUs (Intel Xeon), summing to 2.3 min.", "Together these used 4.1 vCPU-hours.", "These runs were for 4 cuts of its faces together."]}}